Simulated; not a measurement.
{"formula": "HfNb2Zn", "space_group": "P4/mmm", "property": "orbital make-up of the electronic states", "method": {"name": "r²SCAN, with Löwdin's projections of the states", "program": "our DFT code", "known_error": "In our tests on 61 crystals, our DFT code and VASP agreed within 0.05 eV on a centre and 1 point on a share nine times in ten, but another choice of orbitals often changes a share by 10 to 60% of itself, and typically moves a centre by 0.1 eV, or by 0.3 for an early metal's d and 0.7 for a metal's p."}, "notes": ["Our DFT code projects the states on free atoms' orbitals, made orthogonal by Löwdin's method, and our own script averages over energy, so counts and shares are approximate.", "A shell's centre is the mean energy of the middle 80% of its filled states, over all its element's atoms, and its marks are the means around their 10% and 90% points. Its count includes its share of the bonds, so a formally empty shell has one too.", "In our tests against measurement (in arXiv:1505.05245 and arXiv:2007.11150), r²SCAN put the d states of Zn and Cd 1.6 to 3.2 eV too high.", "Energies are from the Fermi level, and states are counted down to −17 eV. A shell may have gaps between its marks, so its centre is a mean and needn't be a level. Weight in a distant band can pull a mark far out, and the centre too.", "Densities of states are of both spins, and are converged to about 5%, except beside narrow peaks and in dips. Those at the Fermi level are averaged over about 0.1 eV, so beside a steep edge they take in its tail.", "The rest of the states lies in shells that aren't named, such as most elements' outer s, or in no orbital, as between the atoms. Most metals' empty p shells aren't projected on, so their neighbours' counts and shares take in part of that weight.", "These states are calculated without spin–orbit coupling, which would split Hf 5d."], "structure": {"cell": {"a": 3.976, "c": 4.524}, "sites": [["Hf", "1a", 0, 0, 0], ["Nb", "2e", 0, 0.5, 0.5], ["Zn", "1c", 0.5, 0.5, 0]], "relaxed_in": "r²SCAN", "starting_structure": "a calculated one from the Alexandria database"}, "values": {"filled_shells": {"Hf 5d": {"electrons_per_atom": 3.2, "centre_eV": -1.79, "lower_mark_eV": -4.5, "upper_mark_eV": -0.4}, "Nb 4d": {"electrons_per_atom": 4.5, "centre_eV": -1.7, "lower_mark_eV": -3.8, "upper_mark_eV": -0.4}, "Zn 3d": {"electrons_per_atom": 9.9, "centre_eV": -7.07, "lower_mark_eV": -7.2, "upper_mark_eV": -7.0}}, "states_at_the_fermi_level_per_eV_per_atom": 0.73, "mean_states_per_eV_per_atom_in_ranges_from_the_fermi_level": {"−1.5 to 0 eV": 1.1, "−0.3 to 0 eV": 0.77, "0 to 0.3 eV": 0.84, "0 to 1.5 eV": 0.61}, "shares_at_the_fermi_level_percent": {"Nb 4d": 57, "Hf 5d": 27, "Zn 3d": 1, "the rest": 16}, "states_at_the_fermi_level_per_eV_per_atom_of_its_element": {"Hf 5d": 0.78, "Nb 4d": 0.83, "Zn 3d": 0.017}}, "ground_state": {"method": "r²SCAN", "program": "our DFT code", "energy_above_hull_meV_per_atom": 81, "magnetic_order": "none"}, "notes_on_the_results": {"notes": ["Within 1.5 eV of the Fermi level the density of states, per eV and atom and averaged over about 0.1 eV, is highest (1.35) at −1.40 eV. It stays above half of that from −2.73 to +0.58 eV, which reaches beyond those 1.5 eV. Within 1.5 eV of the Fermi level it is lowest (0.42) at +1.35 eV."]}, "run_times": {"this_property": ["Our DFT code, r²SCAN single point with density of states (4 atoms, 648 k-points, 4,335-point k-mesh for the density of states): 32 s on 4 vCPUs (Intel Xeon)."]}}